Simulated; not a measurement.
{"formula": "Hf6Sn2Si", "space_group": "P-62m", "property": "relaxed structure and formation energy", "method": {"name": "r²SCAN", "program": "dft", "known_error": "On alloys and other crystals with few anions or none in our tests, it missed measured formation enthalpies by 0.05 eV per atom and volumes by 1.5% on average. Its competing phases and elements may have used any of our builds. Put on one zero, their energies agreed within 0.13 meV per atom in nine of ten, but about one magnetic run in fifty ended in another state."}, "notes": ["A learned potential took the relaxation's first steps, and DFT finished it. No distortion of lower symmetry was looked for, except any that an order of spins or orbitals brings, so the crystal may be unstable against one.", "The values with spin–orbit coupling rest on a further run, with no atom moved. All the others leave it out.", "The hull is built from a list of measured and predicted phases of these elements, in the same method. Most of those were relaxed by a learned potential and then loosely by DFT, which in a few left the potential's cell as it was.", "In our tests the cohesive energies of 22 transition metals missed by 0.4 eV per atom on average, and a compound carries its elements' errors in proportion.", "The states at the Fermi level are averaged over about 0.1 eV.", "A label such as Hf1 counts that element's sites, in the structure's order.", "The formation energy is relative to hcp Hf, grey Sn and diamond Si.", "Our list of phases has no other structure of this formula, so none was compared.", "r²SCAN puts grey tin, the reference for Sn, about 0.1 eV per atom too far below white tin, the metal (against the real difference in Mehl et al., arXiv:2010.07168). So a metal's formation energy can be about 0.1 eV too high for each Sn atom, as our fit to measured intermetallics also finds, with a wide scatter. That changes its energy above the hull only where elemental Sn is a competing phase."], "structure": {"cell": {"a": 7.559, "c": 3.808}, "sites": [["Hf", "3f", 0.2434, 0, 0], ["Hf", "3g", 0.6095, 0, 0.5], ["Sn", "2c", "1/3", "2/3", 0], ["Si", "1b", 0, 0, 0.5]], "relaxed_in": "r²SCAN", "before_relaxation": {"source": "a guess, made by putting other elements into another crystal's structure, and relaxing or resizing it with learned potentials", "space_group": "P-62m", "cell": {"a": 7.53, "c": 3.849}, "sites": [["Hf", "3f", 0.2418, 0, 0], ["Hf", "3g", 0.611, 0, 0.5], ["Sn", "2c", "1/3", "2/3", 0], ["Si", "1b", 0, 0, 0.5]]}}, "values": {"formation_energy_eV_per_atom": -0.551, "energy_above_hull_meV_per_atom": 0, "cohesive_energy_eV_per_atom": 6.04, "band_gap_eV": 0.0, "states_at_fermi_level_per_eV_per_atom": 0.33, "unenhanced_sommerfeld_coefficient_mJ_per_K2_per_mol_of_atoms": 0.78, "density_g_per_cm3": 11.78, "volume_Å3_per_atom": 20.94, "magnetic_order": "none", "formation_energy_with_spin_orbit_eV_per_atom": -0.554, "band_gap_with_spin_orbit_eV": 0.0, "states_at_fermi_level_with_spin_orbit_per_eV_per_atom": 0.34, "dimensions_of_bonding": 3, "is_polar": false, "nearest_neighbours_Å": {"Hf–Si": 2.65, "Hf–Sn": 2.92}, "neighbours": {"Hf1": "2 Si at 2.65 Å (92° apart), 2 Sn at 2.92 Å and 8 Hf (2 at 3.19, 4 at 3.21 and 2 at 3.36 Å)", "Hf2": "1 Si at 2.95 Å, 4 Sn at 3.01 Å and 6 Hf (4 at 3.21 and 2 at 3.36 Å)", "Sn": "9 Hf (3 at 2.92 and 6 at 3.01 Å)", "Si": "9 Hf (6 at 2.65 and 3 at 2.95 Å) [tricapped trigonal prism]"}, "shortest_distances_of_other_pairs_Å": {"Sn–Sn": 3.81, "Si–Si": 3.81}, "lowest_mixture_of_other_formulas": [{"formula": "Hf5Sn3", "space_group": "P6_3/mcm", "share_of_atoms": 0.593, "formation_energy_eV_per_atom": -0.433, "structure_is_from": "the Materials Project"}, {"formula": "Hf2Si", "space_group": "I4/mcm", "share_of_atoms": 0.333, "formation_energy_eV_per_atom": -0.789, "structure_is_from": "the Materials Project"}, {"formula": "Hf", "share_of_atoms": 0.074}], "energy_above_that_mixture_meV_per_atom": -32}, "notes_on_the_results": {"notes": ["The relaxed crystal is itself among the listed phases, one built by analogy with a form of Pd₆Sn₂Si.", "No lower state came from starting with parallel spins."]}, "run_times": {"relaxation_and_ground_state": ["The learned potential PET-MAD, first guess at the structure, which DFT may not use (9 atoms): 11 s on 4 vCPUs (Intel Xeon).", "r²SCAN single point, 5 runs (9 atoms): from 11 s (225 k-points, light settings) to 32 s (637 k-points) on 4 vCPUs (AMD EPYC), summing to 1.8 min.", "r²SCAN relaxation (9 atoms, 250 k-points, 6 steps): 38 s on 4 vCPUs (AMD EPYC).", "r²SCAN single point with band energies (9 atoms, 270 k-points, bands at 128 k-points): 14 s on 16 vCPUs (AMD EPYC).", "r²SCAN single point with density of states (9 atoms, 128 k-points, 1,024-point k-mesh for the density of states): 26 s on 4 vCPUs (AMD EPYC).", "r²SCAN+SOC single point with density of states (9 atoms, 128 k-points, 1,024-point k-mesh for the density of states): 32 s on 16 vCPUs (AMD EPYC).", "Together these used 24 vCPU-minutes."]}}